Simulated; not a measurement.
{"property": "capture of carriers at a defect's level", "host": "α-quartz SiO₂", "formula": "SiO2", "space_group": "P3_221", "defect": "an interstitial Ir", "symbol": "Ir_i", "level": "(+2/+1)", "series": ["Capture at the levels of Ir_i in α-quartz SiO₂", "Capture at the (+2/+1) level of Ir_i in α-quartz SiO₂, alone and with a neighbouring defect", "Capture at the (+2/+1) level of interstitials in α-quartz SiO₂", "Capture at the (+2/+1) level of interstitial Ir, in several hosts"], "method": "Every value is calculated by DFT, and not measured, in our plane-wave PAW DFT code. Each is under its method's name: the screened hybrid HSE06; DD-r²SCAN, which is r²SCAN with a share of 1/ε∞ = 0.417 of unscreened exact exchange; the middle-range hybrid HISS; or plain r²SCAN, whose gap is too narrow. The cell has 144 sites, on r²SCAN's lattice, with one mean-value k-point and smooth cutoffs centred on 510 eV (HSE06 and HISS) and 570 eV (DD-r²SCAN and r²SCAN). Each charge's start came from a search of many sites, shapes and spins in r²SCAN and HSE06. HSE06 relaxed those starts. To find two states that a downhill path joins, one charge's structure is then given the other charge and relaxed. Each method relaxed both states at those spins, and followed each along the line through the minima, with closed shells kept unpolarised. Lower electronic states were searched for at both minima's structures, and not at the other points. The points take a looser SCF tolerance than the default, which moved a test's energy by under 0.2 meV. Where the carrier leaves its orbital on the defect, the difference of the two curves is extended as a straight line. Levels have Kumagai and Oba's correction (Phys. Rev. B 89, 195205), and count from that method's own band edges. The ions beyond the cell are added, as a second vibration that a point charge displaces, to the relaxation energies, Huang–Rhys factors, light, barriers and cross-sections. Cross-sections follow Alkauskas, Yan and Van de Walle (Phys. Rev. B 90, 075202), on each method's anharmonic curves. All take HSE06's electron–phonon coupling with the bands within 26 meV of the edge, uncorrected for the cell's charge, and a point charge's Sommerfeld factor at HSE06's harmonic mean mass. That analysis is by our own code. There is no spin–orbit coupling, dispersion term, vibrational entropy or narrowing of the gap by vibrations.", "lab_check": {"result": "This kind missed most of the marks that were set before it was compared with measurements. Only its levels passed. The figures are HSE06's, mostly for Si, Ge and GaN, and no gate oxide or silicon nitride was checked.", "levels": "Passed in HSE06 and DD-r²SCAN, and missed in the other two. 55 of 57 were found, and missed by 0.13 eV on average (10% of the gap), and by up to 0.67. DD-r²SCAN's missed by 0.13, HISS's by 0.18 and r²SCAN's by 0.28. Differences within a host missed by 0.14 eV, which is 90% of their mean size, though those over 0.2 eV had the right sign in 93% of pairs. The only three in oxides (Ga₂O₃ and ZnO) were all about 0.4 eV too shallow (34 to 71% of their depth). HSE06's gaps of GaN and AlN are 8% too narrow, and the other hybrids' 5 to 16% too wide. Oxides' gaps may be further off.", "relaxation_energies": "Missed. 20 were too large by 0.17 eV on average (53% of the measured mean), as an offset and not a factor, and the other hybrids' were larger still. In GaN about 0.07 eV of that comes from how the measured ones are defined. Changes within a host were good to 28%, and those over 0.1 eV had the right sign in 96% of pairs. Ten phonon energies were 37% too low, largely as they leave out the ions beyond the cell.", "light": "Missed. All 16 energies were too low, by 0.45 eV on average (17%; DD-r²SCAN's missed by 12% and HISS's by 11%) and by up to 1.3 in ZnO, though changes over 0.2 eV within a host all had the right sign. Ten widths in GaN were within 11% on average, but their order was unreliable.", "cross_sections": "Missed badly. 30 of 44 got a value. The 16 that release under three times their relaxation energy were off by a median factor of 10, and by up to 10⁵. The other 14 were off by a median factor of about 6,000, and by up to 10¹⁰ or more, nearly all too low, as were all 7 at attractive centres.", "barriers": "Missed. The cross-sections' own had a value for only 11, which missed by 0.02 eV on average, or as much as their size. Of the 16 classical barriers on the curves, 8 were under 0.1 eV, and the rest were 0.12 to 2.3 eV. So a high barrier or a small cross-section here doesn't show that the real capture is slow."}, "known_error": "A random sample, of 69 levels of 25 defects, was repeated in HSE06 in a cell about twice as large, at one k-point. In gaps over 2 eV the levels moved by 0.3% of the gap on average, the relaxation energies by 1.5% of their mean and the barriers by 5% of theirs. In narrower gaps those were 1.3%, 7% and 27%, the last mostly in a few cases. Cross-sections typically moved under twofold, but at worst by over 10⁵ (in Ge). By the later, fuller set of those repeats, about one in nine distances between the minima, and one in seven Huang–Rhys factors, moved by 10% or more. Searching 26 crossings in all coordinates changed their barriers by about 20% of their mean, and lowered 5 by over 0.1 eV. In a small cell, VASP's HSE06 repeated 172 sums of the two relaxation energies to 0.3% of their mean in the wider gaps, and to 0.5% in the narrower. In one more it ended in another electronic state, and was 55% higher. A barrier that rests on an extended curve is rough. Searching 47 defects again, with three times the random moves, found a state that was over 0.1 eV lower at 5 of their 154 stable charges (3%), all in oxides.", "definitions": "Q is the mass-weighted distance along the straight line from the higher charge's minimum (x = 0) to the lower's (x = 1). A charge's relaxation energy is its energy at the other's structure above its own minimum. Its phonon energy is from the cell's curvature along Q about that minimum, and its Huang–Rhys factor counts the phonons in its relaxation. A barrier on the curves is the least classical energy at which the two states meet, with the carrier at its band's edge. Tunnelling or a crossing off the line can make a real activation energy far lower, and a repulsive centre's field adds to it. Marcus's is (released − λ)²/4λ, for the mean relaxation energy λ, where the two are within twofold. A capture is inverted if it releases more than the final charge's relaxation energy. Light's energies are vertical ones, between the level and that band's edge. They're given where they lie in the gap and both charges keep the carrier on the defect, and don't show that it glows. A width is at half height, for a Gaussian. It takes one vibration along the line for all those in the cell, and so is narrower than they would give wherever soft and stiff ones both take part. A cross-section is for direct capture by many phonons alone, into one final structure, and is the coefficient over √(3kT/m), with the density-of-states mass. It leaves out capture through excited or hydrogen-like states, other vibrations, Auger capture and light, so a real one can be far larger. The carrier is taken to be in its band, though many oxides trap holes by themselves. A host's atom between the sites, with an empty site beside it, has sometimes just swung aside by about 1 Å, with its bonds whole. A small v is a vacancy.", "notes_with_values_in_HSE06_unless_they_name_another_method": ["Some of these results are doubtful; see the notes after them."], "band_gap_eV": {"HSE06": 7.82, "DD-r²SCAN": 10.58, "HISS": 8.97, "r²SCAN": 6.61}, "level_above_valence_band_eV": {"HSE06": 2.62, "DD-r²SCAN": 4.1, "HISS": 3.34, "r²SCAN": 1.7}, "distance_between_the_minima_u½Å": {"HSE06": 6.55, "DD-r²SCAN": 5.88, "HISS": 6.28, "r²SCAN": 6.77}, "longest_move_of_an_atom_Å": {"HSE06": 0.51, "DD-r²SCAN": 0.52, "HISS": 0.52, "r²SCAN": 0.48}, "part_of_each_relaxation_energy_from_ions_beyond_the_cell_eV": 0.33, "states": [{"charge": 2, "net_spin_μB": 1, "structure_in_HSE06": "One Ir lies between the sites, with 5 O at 2.01 to 2.48 Å.", "relaxation_energy_eV": {"HSE06": 1.55, "DD-r²SCAN": 1.56, "HISS": 1.62, "r²SCAN": 1.41}, "phonon_energy_meV": {"HSE06": 23, "DD-r²SCAN": 25, "HISS": 24, "r²SCAN": 22}, "Huang_Rhys_factor": {"HSE06": 56.0, "DD-r²SCAN": 51.0, "HISS": 56.0, "r²SCAN": 53.0}}, {"charge": 1, "net_spin_μB": 2, "structure_in_HSE06": "One Ir lies between the sites, with 5 O at 2.08 to 2.68 Å.", "relaxation_energy_eV": {"HSE06": 1.98, "DD-r²SCAN": 2.08, "HISS": 2.07, "r²SCAN": 1.9}, "phonon_energy_meV": {"HSE06": 16, "DD-r²SCAN": 18, "HISS": 17, "r²SCAN": 16}, "Huang_Rhys_factor": {"HSE06": 100.0, "DD-r²SCAN": 98.0, "HISS": 100.0, "r²SCAN": 100.0}}], "electron_capture": {"reaction": "Ir_i(+2) + e⁻ → Ir_i(+1)", "centre": "attractive", "energy_released_eV": {"HSE06": 5.2, "DD-r²SCAN": 6.48, "HISS": 5.63, "r²SCAN": 4.91}, "barrier_rests_on_an_extended_curve_in": "HSE06, DD-r²SCAN, HISS and r²SCAN", "barrier_on_the_curves_eV": {"HSE06": "over 2.5", "DD-r²SCAN": "over 2.5", "HISS": "over 2.5"}, "Marcus's_barrier_eV": {"HSE06": 1.67, "DD-r²SCAN": "over 2.5", "HISS": 1.94, "r²SCAN": 1.6}, "emitted_light_eV": {"HSE06": 3.22, "DD-r²SCAN": 4.4, "HISS": 3.56, "r²SCAN": 3.01}, "its_width_at_0_K_eV": {"HSE06": 0.63, "DD-r²SCAN": 0.67, "HISS": 0.65, "r²SCAN": 0.61}, "absorbed_light_that_frees_the_carrier_eV": {"HSE06": 6.75, "DD-r²SCAN": 8.04, "HISS": 7.26, "r²SCAN": 6.32}, "doubts_on_the_cross_section": "An attractive centre often captures much faster through its hydrogen-like states.", "direct_multiphonon_cross_section_at_300_K_cm²": {"HSE06": "under 1e-24", "DD-r²SCAN": "under 1e-24", "HISS": "under 1e-24", "r²SCAN": "under 1e-24"}, "in_HSE06": {"coupling_eV_per_u½Å": 0.0026, "coupling_taken_at": "Ir_i(+1)", "Sommerfeld_factor_at_300_K": 51.0}}, "hole_capture": {"reaction": "Ir_i(+1) + h⁺ → Ir_i(+2)", "centre": "repulsive", "energy_released_eV": {"HSE06": 2.62, "DD-r²SCAN": 4.1, "HISS": 3.34, "r²SCAN": 1.7}, "barrier_on_the_curves_eV": {"r²SCAN": 0.03}, "Marcus's_barrier_eV": {"HSE06": 0.1, "DD-r²SCAN": 0.72, "HISS": 0.3, "r²SCAN": 0.0}, "emitted_light_eV": {"HSE06": 1.07, "DD-r²SCAN": 2.54, "HISS": 1.72, "r²SCAN": 0.28}, "its_width_at_0_K_eV": {"HSE06": 0.53, "DD-r²SCAN": 0.54, "HISS": 0.53}, "absorbed_light_that_frees_the_carrier_eV": {"HSE06": 4.6, "DD-r²SCAN": 6.18, "HISS": 5.41, "r²SCAN": 3.6}, "doubts_on_the_cross_section": "The coupling along the line is very weak, as it is where symmetry forbids it, so other vibrations, or a band just past the edge, may carry the capture. In r²SCAN the curves cross close to the minimum at which the coupling was taken, where a coupling that is linear in the move vanishes, so the cross-section may be off tenfold or more, mostly by being too small. A point charge overstates the repulsion of so heavy or weakly screened a carrier.", "direct_multiphonon_cross_section_at_300_K_cm²": {"HSE06": "under 1e-24", "DD-r²SCAN": "under 1e-24", "HISS": "under 1e-24", "r²SCAN": "under 1e-24"}, "in_HSE06": {"coupling_eV_per_u½Å": 0.0031, "coupling_taken_at": "Ir_i(+1)", "Sommerfeld_factor_at_300_K": 4.2e-10}}, "agreement_between_methods": {"the_level_lies": {"in the gap's lower half": "HSE06, DD-r²SCAN, HISS and r²SCAN"}, "the_lower_barrier_on_the_curves_is": {"the hole's": "HSE06, DD-r²SCAN, HISS and r²SCAN"}, "the_electron's_capture_is": {"inverted": "HSE06, DD-r²SCAN, HISS and r²SCAN"}, "the_hole's_capture_is": {"inverted": "HSE06, DD-r²SCAN, HISS and r²SCAN"}, "range_of_λ_among_the_hybrids_as_percent_of_its_mean": 5}, "atoms_in_HSE06": {"orbital_that_takes_the_carrier": "By Löwdin's projections at x = 0.4 and one k-point, which can make like atoms differ, it has 71% on Ir1 (mostly d), 8% on O3 (mostly p) and 7% on O4 (mostly p), and 0% on the half of the atoms that is furthest from the defect.", "bonds_and_near_distances_that_change_most_Å_from_+2_to_+1": ["O3–Ir1 2.134 → 2.739", "O4–Ir1 2.196 → 2.496", "O6–Ir1 2.771 → 2.540", "O5–Ir1 2.484 → 2.683", "O1–Ir1 2.013 → 2.086", "O3–Si1 1.698 → 1.632"], "columns": "atom | place at x = 0, in Å from the defect's middle | move to x = 1, in Å | moments at x = 0 and 1, in μB | Bader charges likewise", "nearest_atoms": ["Ir1 | 0.00 0.00 0.00 | 0.13 -0.26 -0.13 | 0.84 1.67 | 1.11 0.62", "O1 | -1.79 0.85 -0.33 | 0.11 -0.10 0.00 | 0.01 0.01 | -1.53 -1.60", "O2 | 1.75 -1.10 0.13 | 0.17 -0.17 0.03 | 0.00 0.01 | -1.56 -1.60", "O3 | -1.24 -0.69 1.59 | -0.34 0.03 0.37 | 0.00 0.05 | -1.55 -1.67", "O4 | 0.35 1.46 -1.60 | 0.03 0.25 -0.05 | 0.00 0.06 | -1.58 -1.65", "O5 | 1.72 1.04 1.46 | 0.07 0.00 0.07 | 0.06 0.04 | -1.63 -1.67", "O6 | 0.54 -1.75 -2.08 | 0.03 -0.08 -0.01 | 0.03 0.07 | -1.66 -1.65", "Si1 | -0.86 -2.05 2.53 | -0.11 0.03 0.08 | 0.00 0.01 | 3.34 3.35", "O7 | -3.44 0.93 1.73 | -0.04 0.17 -0.21 | 0.00 0.00 | -1.66 -1.67"]}, "curves_in_HSE06": {"columns": "x | Q in u½Å | the cell's energy in eV above its own minimum, of Ir_i(+2) | of Ir_i(+1). Brackets mark a point that the curve leaves out, as one charge's electrons are changing their state there or before it, and a dash one that wasn't obtained.", "points": ["-0.77 | -5.07 | 2.615 | (6.489)", "-0.60 | -3.92 | 1.430 | 5.010", "-0.42 | -2.75 | 0.633 | 3.764", "-0.26 | -1.69 | 0.214 | 2.819", "0.00 | 0.00 | 0.000 | 1.645", "0.20 | 1.31 | 0.091 | 0.989", "0.40 | 2.62 | 0.310 | 0.526", "0.60 | 3.93 | 0.590 | 0.224", "0.80 | 5.24 | 0.894 | 0.054", "1.00 | 6.55 | 1.219 | 0.000", "1.32 | 8.64 | 1.822 | 0.140", "1.66 | 10.86 | 2.644 | 0.621", "1.97 | 12.89 | 3.681 | 1.426", "2.28 | 14.91 | 5.041 | 2.623"]}, "host_crystal": {"primitive_cell_Å": ["4.9192 0.0000 0.0000", "-2.4596 4.2602 0.0000", "0.0000 0.0000 5.4160"], "supercell_matrix": [[-2, 1, 0], [-2, -3, 0], [2, 1, 2]], "nearest_image_Å": 13, "means_over_directions_in_r²SCAN": {"optical_permittivity": 2.4, "static_permittivity": 4.5, "mean_longitudinal_optical_phonon_meV": 124}, "masses_of_one_band_and_valley_in_HSE06": {"electron": {"density_of_states": 0.49, "harmonic_mean": 0.49}, "hole": {"density_of_states": 4.2, "harmonic_mean": 3.0}}}, "notes_on_the_results": {"notes_with_values_in_HSE06_unless_they_name_another_method": ["At the other charge's structure Ir_i(+2) has a lower electronic state than the one whose values are given: by 0.13 eV in DD-r²SCAN (net spin 3 μB).", "This Ir_i(+1) lies 0.05 eV above the lowest that was found at that charge. The level between the two charges' lowest states is at 2.57 eV from the valence band's edge.", "At the other charge's structure Ir_i(+1) has a lower electronic state than the one whose values are given: by 0.64 eV in HSE06 (net spin 0 μB), 0.43 eV in DD-r²SCAN (net spin 0 μB), 0.63 eV in HISS (net spin 0 μB) and 0.47 eV in r²SCAN (net spin 0 μB).", "A level that involves a strongly relaxed state can depend on the cell. "]}, "run_times": ["HSE06 relaxation and search for lower electronic states in our DFT code, 3 runs (145 atoms): 22 to 48 s each on one H200.", "HSE06 in our DFT code: both charges' relaxations, the points of both curves, and the searches for lower electronic states (145 atoms): 250 s on one H200.", "HSE06 relaxation of the perfect supercell, and band edges in the primitive cell, in our DFT code (144 atoms): 15 s on one H200.", "HSE06 electron–phonon couplings with the band edges in our DFT code (145 atoms): 153 s on one H200.", "DD-r²SCAN in our DFT code: both charges' relaxations, the points of both curves, and the searches for lower electronic states (145 atoms): 468 s on one H200.", "DD-r²SCAN relaxation of the perfect supercell, and band edges in the primitive cell, in our DFT code (144 atoms): 16 s on one H200.", "HISS in our DFT code: both charges' relaxations, the points of both curves, and the searches for lower electronic states (145 atoms): 347 s on one H200.", "HISS relaxation of the perfect supercell, and band edges in the primitive cell, in our DFT code (144 atoms): 24 s on one H200.", "r²SCAN in our DFT code: both charges' relaxations, the points of both curves, and the searches for lower electronic states (145 atoms): 832 s on 32 vCPUs (AMD EPYC).", "r²SCAN relaxation of the perfect supercell, and band edges in the primitive cell, in our DFT code (144 atoms): 10 s on 32 vCPUs (AMD EPYC)."]}